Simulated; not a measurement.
{"formula": "MgNi2O3", "space_group": "Immm", "property": "effective masses", "method": {"name": "r²SCAN+U without spin–orbit coupling or phonons, as the bare bands' conductivity masses, averaged over each edge's carriers at 300 K", "program": "The DFT code and BoltzTraP2 26.3.1", "known_error": "We have no test on magnets, whose masses depend strongly on the functional and the U."}, "notes": ["A carrier's mass is the harmonic mean over directions.", "The distance to the next band is the least at one k-point, among the states within 0.1 eV of the edge.", "The masses are averaged over magnetic domains.", "The moments are held in their order, which a real crystal may have lost at 300 K. Another order, even of nearly the same energy, can halve or double a heavy mass.", "These masses can depend strongly on the U, and with the same U two codes differed by a quarter in one of our tests. Real carriers in such a crystal may hop as small polarons, which are left out.", "The remaining notes are on the crystal's structure and ground state.", "In our tests on oxides of divalent Mn or Ni, the gap in r²SCAN with a U was mostly too narrow, by up to 1.8 eV.", "r²SCAN+U can choose the wrong magnetic order, or give one to a crystal that really has none."], "structure": {"cell": {"a": 2.97, "b": 4.188, "c": 8.854}, "sites": [["Mg", "2a", 0, 0, 0], ["Ni", "4i", 0, 0, 0.3326], ["O", "2d", 0.5, 0, 0.5], ["O", "4j", 0.5, 0, 0.166]], "relaxed_in": "r²SCAN+U (U = 2.4 eV on Ni)", "starting_structure": "a calculated one from the Open Quantum Materials Database"}, "values": {"electron_mass_mₑ": 2.5, "electron_masses_by_direction_mₑ": {"along b": 1.5, "along a": 3.4, "along c": 4.0}, "electron_density_of_states_mass_mₑ": 4.1, "effective_density_of_conduction_states_at_300_K_per_cm3": 2.1e+20, "distance_to_the_next_conduction_band_of_its_spin_eV": 0.14, "hole_mass_mₑ": 1.8, "hole_masses_by_direction_mₑ": {"along b": 0.96, "along a": 2.7, "along c": 3.9}, "hole_density_of_states_mass_mₑ": 3.3, "effective_density_of_valence_states_at_300_K_per_cm3": 1.5e+20, "distance_to_the_next_valence_band_of_its_spin_eV": 0.0}, "ground_state": {"method": "r²SCAN+U", "program": "dft", "energy_above_hull_meV_per_atom": 3, "magnetic_order": "antiferromagnetic"}, "notes_on_the_results": {"notes": ["The magnetic cell is twice as large as the crystal's primitive cell. That folds the bands, so the next band can be the same one, brought from another wavevector."]}, "run_times": {"this_property": ["r²SCAN+U single point with band energies, 6 runs (12 atoms, 400 k-points, spin-polarised): from 11 s (bands at 1 k-point) to 28 s (bands at 320 k-points) on 16 vCPUs (AMD EPYC), summing to 2.0 min.", "BoltzTraP2, band interpolation and Boltzmann transport (12 atoms, 16 bands, 656 irreducible k-points): 24 s on 4 vCPUs (Intel Xeon).", "Together these used 33 vCPU-minutes."]}}